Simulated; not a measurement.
{"formula": "Sb2O5", "space_group": "Cmmm", "property": "electric field gradients and quadrupole couplings", "method": {"name": "r²SCAN", "program": "dft", "known_error": "In our tests on 74 crystals, 83 quadrupole couplings of various elements lay typically 10% from the measured ones, and within 25% four times in five, though small ones can be far off."}, "notes": ["The gradients are for atoms at rest. Vzz is the tensor's principal value of largest size. A coupling is the size of eQVzz/h, for the isotope's tabulated quadrupole moment Q (Stone, IAEA, INDC(NDS)-0833, 2021). A site's number counts its element's sites in the structure's order.", "Spin–orbit coupling is left out, which can move the gradients at and beside Sb. In our tests it moved some heavy elements' by next to nothing, and Bi's in Bi₂Se₃ by over half."], "caution": "The crystal's structure or ground state is in some doubt; see the notes after the results.", "values": {"sites": {"Sb": {"Vzz_1e21_V_per_m2": -12.7, "asymmetry": 0.67, "Vzz_axis": "along c (towards a neighbouring O)", "isotope": "121Sb", "quadrupole_coupling_size_MHz": 167, "highest_NQR_line_MHz": 46.8}, "O1": {"Vzz_1e21_V_per_m2": 16.8, "asymmetry": 0.36, "isotope": "17O", "quadrupole_coupling_size_MHz": 10.4, "highest_NQR_line_MHz": 3.05}, "O2": {"Vzz_1e21_V_per_m2": -13.8, "asymmetry": 0.39, "isotope": "17O", "quadrupole_coupling_size_MHz": 8.52, "highest_NQR_line_MHz": 2.49}, "O3": {"Vzz_1e21_V_per_m2": 17.7, "asymmetry": 0.04, "isotope": "17O", "quadrupole_coupling_size_MHz": 11.0, "highest_NQR_line_MHz": 3.29}}}, "structure": {"cell": {"a": 3.906, "b": 12.808, "c": 3.787}, "sites": [["Sb", "4i", 0, 0.1479, 0], ["O", "2a", 0, 0, 0], ["O", "4i", 0, 0.3124, 0], ["O", "4j", 0, 0.1523, 0.5]], "relaxed_in": "r²SCAN", "starting_structure": "a calculated one from the Materials Project"}, "ground_state": {"method": "r²SCAN", "program": "dft", "energy_above_hull_meV_per_atom": 90, "magnetic_order": "none"}, "notes_on_the_results": {"notes": ["By Löwdin's projections, Sb's p orbital along the axis of Vzz holds 0.57 electrons, and the two across it 0.57 each on average. These counts move charge from anions to cations, so they compare only between sites with like neighbours, and to about 0.03 electron. In our tests an imbalance of under 0.2 electron followed the gradient poorly.", "The remaining notes are on the crystal's structure and ground state.", "The crystal's relaxation began in space group Pmmn with 14 atoms in the primitive cell, and ended within 0.03 Å of the higher symmetry of space group Cmmm.", "The crystal lies 90 meV per atom above another structure of this formula, a measured one (COD 9011205) in space group C2/c.", "In r²SCAN, a gap as narrow as this crystal's is often half the real one, or less."]}, "run_times": {"this_property": ["r²SCAN single point with electric field gradients (7 atoms, 400 k-points): 7 s on 4 vCPUs (AMD EPYC).", "r²SCAN single point (7 atoms, 400 k-points): 11 s on 4 vCPUs (AMD EPYC).", "Together these used 72 vCPU-seconds."]}}